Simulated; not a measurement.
{"formula": "RbAuI3", "space_group": "C2/m", "property": "relaxed structure and ground state", "method": {"name": "PBEsol", "program": "dft", "in_general": "The crystal is relaxed with density functional theory in a plane-wave PAW code, using PBEsol, a GGA functional, with spin. DFT starts from a learned potential's guess (PET-MAD or PET-OMat) where that lies near the starting structure, and from the starting structure too where the guess goes far. A few collinear magnetic orders are tried wherever a moment survives, and the relaxation keeps the starting symmetry unless such an order lowers it. All this is at 0 K, for perfectly ordered crystals, without zero-point energy, spin–orbit coupling, a Hubbard U or long-range dispersion forces.", "caveats": ["Spin–orbit coupling, which is left out, may narrow or close this gap. In our tests on 207 iodides, pooled over methods from PBE and r²SCAN to hybrids and G₀W₀, it took 0.2 eV off the gap in the median, and up to 0.5."]}, "structure": {"cell": {"a": 13.342, "b": 7.897, "c": 8.425, "beta": 118.51}, "sites": [["Rb", "4i", 0.2245, 0, 0.7173], ["Au", "2a", 0, 0, 0], ["Au", "2d", 0, 0.5, 0.5], ["I", "4i", 0.2219, 0, 0.1534], ["I", "8j", 0.032, 0.2617, 0.303]], "relaxed_in": "PBEsol", "starting_structure": "a measured one from the Crystallography Open Database", "before_relaxation": {"space_group": "C2/m", "cell": {"a": 13.594, "b": 7.932, "c": 8.725, "beta": 119.74}, "sites": [["Rb", "4i", 0.2328, 0, 0.7357], ["Au", "2a", 0, 0, 0], ["Au", "2d", 0, 0.5, 0.5], ["I", "4i", 0.2172, 0, 0.1493], ["I", "8j", 0.0357, 0.2656, 0.3177]]}}, "values": {"volume_Å3_per_atom": 39.0, "density_g_per_cm3": 5.65, "formation_energy_eV_per_atom": -0.656, "band_gap_eV": 0.44, "least_direct_gap_eV": 0.51, "magnetic_order": "none"}, "measured": ["Measured at 295 K: a = 13.594 Å, b = 7.932 Å, c = 8.725 Å and β = 119.74° (Matsushita et al., Acta Crystallographica E, 2005; COD 2206809). The relaxed volume is 4.5% smaller. In the measured cell, the relaxed fractional coordinates put every atom within 0.15 Å of its measured place."], "notes_on_the_results": {"notes": ["Relaxed RbAuI₃: space group C2/m, 10 atoms in the primitive cell, 39.00 Å³ per atom, 5.65 g/cm³", "Neighbours: Rb has 9 I at 3.69 to 4.07 Å [1 more I at 4.73 Å]. Au1 has 6 I (2 at 2.60 and 4 at 3.15 Å, the nearest two 180° apart). Au2 has 6 I (4 at 2.67 and 2 at 3.46 Å) [AuI₄ square]. I1 has 2 Au at 2.60 and 3.46 Å and 3 Rb (1 at 3.69 and 2 at 4.07 Å). I2 has 2 Au at 2.67 and 3.15 Å (165° apart) and 3 Rb (1 at 3.81, 1 at 3.83 and 1 at 3.93 Å).", "Formation energy: −0.656 eV per atom, from bcc Rb (space group Im-3m), fcc Au (space group Fm-3m) and solid I₂ (space group Cmce).", "Magnetism: no moments survive from a start with parallel spins.", "Band gap (PBEsol): 0.44 eV, indirect, from a point near k = (0.62, 0, −0.45) to a point near k = (0, 0.51, 0). The least direct gap is 0.51 eV, at a point near k = (0.03, 0.48, 0). Spin–orbit coupling, which is left out, may narrow or close this gap. In our tests on 207 iodides, pooled over methods from PBE and r²SCAN to hybrids and G₀W₀, it took 0.2 eV off the gap in the median, and up to 0.5. Here k is in the reciprocal axes of the conventional cell."]}, "run_times": {"this_calculation": ["PBEsol single point, 2 runs (10 atoms): 17 s (24 k-points, spin-polarised) and 29 s (128 k-points) on 4 vCPUs (Intel Xeon).", "PBEsol relaxation (10 atoms, 48 k-points, 8 steps): 45 s on 4 vCPUs (Intel Xeon).", "PBEsol relaxation (10 atoms, 100 k-points, 5 steps): 19 s on 16 vCPUs (Intel Xeon).", "PBEsol single point with band energies (10 atoms, 60 k-points, bands at 118 k-points): 9 s on 16 vCPUs (AMD EPYC).", "PBEsol single point with band energies, 3 runs (10 atoms, 60 k-points): from 16 s (bands at 15 k-points) to 25 s (bands at 56 k-points) on 4 vCPUs (Intel Xeon), summing to 65 s.", "Together these used 18 vCPU-minutes."]}}